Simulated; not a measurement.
{"formula": "AgTaO2(SeO3)", "space_group": "Pbcm", "property": "electric field gradients and quadrupole couplings", "method": {"name": "r²SCAN", "program": "dft", "known_error": "In our tests on 74 crystals, 83 quadrupole couplings of various elements lay typically 10% from the measured ones, and within 25% four times in five, though small ones can be far off."}, "notes": ["The gradients are for atoms at rest. Vzz is the tensor's principal value of largest size. A coupling is the size of eQVzz/h, for the isotope's tabulated quadrupole moment Q (Stone, IAEA, INDC(NDS)-0833, 2021). A site's number counts its element's sites in the structure's order.", "Spin–orbit coupling is left out, which can move the gradients at and beside Ta. In our tests it moved some heavy elements' by next to nothing, and Bi's in Bi₂Se₃ by over half.", "The remaining notes are on the crystal's structure and ground state.", "r²SCAN puts Cu's and Ag's filled d levels too high, so such a compound's gap is typically 0.8 to 1.5 eV too narrow, and can close."], "values": {"sites": {"Ag": {"Vzz_1e21_V_per_m2": 6.77, "asymmetry": 0.7}, "Ta": {"Vzz_1e21_V_per_m2": -22.5, "asymmetry": 0.14, "isotope": "181Ta", "quadrupole_coupling_size_MHz": 1723, "highest_NQR_line_MHz": 369}, "Se": {"Vzz_1e21_V_per_m2": -34.9, "asymmetry": 0.14}, "O1": {"Vzz_1e21_V_per_m2": 2.09, "asymmetry": 0.78, "Vzz_axis": "towards a neighbouring Ta", "isotope": "17O", "quadrupole_coupling_size_MHz": 1.3, "highest_NQR_line_MHz": 0.355}, "O2": {"Vzz_1e21_V_per_m2": 14.4, "asymmetry": 0.34, "Vzz_axis": "towards a neighbouring Se", "isotope": "17O", "quadrupole_coupling_size_MHz": 8.89, "highest_NQR_line_MHz": 2.61}, "O3": {"Vzz_1e21_V_per_m2": 1.86, "asymmetry": 0.54, "Vzz_axis": "towards a neighbouring Ta", "isotope": "17O", "quadrupole_coupling_size_MHz": 1.15, "highest_NQR_line_MHz": 0.329}, "O4": {"Vzz_1e21_V_per_m2": 13.0, "asymmetry": 0.3, "Vzz_axis": "towards a neighbouring Se", "isotope": "17O", "quadrupole_coupling_size_MHz": 8.05, "highest_NQR_line_MHz": 2.37}}}, "structure": {"cell": {"a": 3.862, "b": 21.504, "c": 5.514}, "sites": [["Ag", "4d", 0.0365, 0.0247, 0.25], ["Ta", "4d", 0.0854, 0.1891, 0.25], ["Se", "4d", 0.3907, 0.3883, 0.25], ["O", "4c", 0.1088, 0.25, 0], ["O", "4d", 0.4546, 0.4651, 0.25], ["O", "4d", 0.3981, 0.6776, 0.25], ["O", "8e", 0.0983, 0.1165, 0.5103]], "relaxed_in": "r²SCAN", "starting_structure": "a guess, made by putting other elements into another crystal's structure, and relaxing or resizing it with learned potentials"}, "ground_state": {"method": "r²SCAN", "program": "dft", "energy_above_hull_meV_per_atom": 0, "magnetic_order": "none"}, "notes_on_the_results": {"notes": ["By Löwdin's projections, O1's p orbital along the axis of Vzz holds 1.59 electrons, and the two across it 1.67 each on average; O2's p orbital along the axis of Vzz holds 1.40 electrons, and the two across it 1.79 each on average; O4's p orbital along the axis of Vzz holds 1.42 electrons, and the two across it 1.78 each on average. These counts move charge from anions to cations, so they compare only between sites with like neighbours, and to about 0.03 electron. In our tests such counts followed large changes of a gradient, but not always those of about 10%."]}, "run_times": {"this_property": ["r²SCAN single point with electric field gradients (32 atoms, 80 k-points): 18 s on 16 vCPUs (AMD EPYC).", "r²SCAN single point (32 atoms, 80 k-points): 39 s on 16 vCPUs (AMD EPYC).", "Together these used 15 vCPU-minutes."]}}